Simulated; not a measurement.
{"formula": "Sr2CuAuAl4", "space_group": "Amm2", "property": "relaxed structure and formation energy", "method": {"name": "r²SCAN", "program": "our DFT code", "known_error": "On alloys and other crystals with few anions or none in our tests, it missed measured formation enthalpies by 0.05 eV per atom and volumes by 1.5% on average. Its competing phases and elements may have used any of our builds. Put on one zero, their energies agreed within 0.13 meV per atom in nine of ten, but about one magnetic run in fifty ended in another state."}, "notes": ["A learned potential took the relaxation's first steps, and DFT finished it. No distortion of lower symmetry was looked for, except any that an order of spins or orbitals brings, so the crystal may be unstable against one.", "The values with spin–orbit coupling rest on a further run, with no atom moved. All the others leave it out. In our tests on six compounds, our DFT code and VASP differed by 0.01 eV per atom on average in the coupling's effect on the formation energy.", "The hull is built from a list of measured and predicted phases of these elements, in the same method. Most of those were relaxed by a learned potential and then loosely by DFT, which in a few left the potential's cell as it was.", "In our tests the cohesive energies of 22 transition metals missed by 0.4 eV per atom on average, and a compound carries its elements' errors in proportion.", "The states at the Fermi level are averaged over about 0.1 eV.", "A label such as Sr1 counts that element's sites, in the structure's order.", "The formation energy is relative to fcc Sr (ferromagnetic in r²SCAN, unlike the real metal; the moments lower that metal by about 8 meV per Sr atom), fcc Cu, fcc Au and fcc Al.", "Our list of phases has no other structure of this formula, so none was compared."], "structure": {"cell": {"a": 7.338, "b": 4.196, "c": 11.653}, "sites": [["Sr", "2a", 0, 0, 0], ["Sr", "2b", 0.5, 0, 0.0956], ["Cu", "2a", 0, 0, 0.2737], ["Au", "2b", 0.5, 0, 0.8209], ["Al", "4c", 0.1808, 0, 0.7228], ["Al", "4c", 0.3031, 0, 0.3693]], "relaxed_in": "r²SCAN", "before_relaxation": {"source": "a calculated one from the Open Quantum Materials Database", "space_group": "Amm2", "cell": {"a": 7.343, "b": 4.218, "c": 11.592}, "sites": [["Sr", "2a", 0, 0, 0], ["Sr", "2b", 0.5, 0, 0.102], ["Cu", "2a", 0, 0, 0.2749], ["Au", "2b", 0.5, 0, 0.826], ["Al", "4c", 0.1822, 0, 0.7199], ["Al", "4c", 0.3021, 0, 0.3789]]}}, "values": {"formation_energy_eV_per_atom": -0.445, "energy_above_hull_meV_per_atom": 16, "cohesive_energy_eV_per_atom": 3.6, "band_gap_eV": 0.0, "states_at_fermi_level_per_eV_per_atom": 0.4, "unenhanced_sommerfeld_coefficient_mJ_per_K2_per_mol_of_atoms": 0.95, "density_g_per_cm3": 5.03, "volume_Å3_per_atom": 22.42, "magnetic_order": "none", "formation_energy_with_spin_orbit_eV_per_atom": -0.457, "band_gap_with_spin_orbit_eV": 0.0, "states_at_fermi_level_with_spin_orbit_per_eV_per_atom": 0.4, "dimensions_of_bonding": 3, "is_polar": true, "nearest_neighbours_Å": {"Cu–Al": 2.49, "Au–Al": 2.61, "Sr–Cu": 3.19, "Sr–Au": 3.2}, "neighbours": {"Sr1": "3 Cu (1 at 3.19 and 2 at 3.37 Å), 10 Al (4 at 3.42, 2 at 3.49 and 4 at 3.59 Å) and 2 Sr at 3.83 Å", "Sr2": "3 Au (1 at 3.20 and 2 at 3.36 Å), 10 Al (4 at 3.48, 2 at 3.50 and 4 at 3.67 Å) and 2 Sr at 3.83 Å", "Cu": "6 Al (2 at 2.49 and 4 at 2.55 Å) and 3 Sr (1 at 3.19 and 2 at 3.37 Å)", "Au": "6 Al at 2.61 Å and 3 Sr (1 at 3.20 and 2 at 3.36 Å)", "Al1": "2 Cu at 2.55 Å, 1 Au at 2.61 Å, 3 Al (1 at 2.65 and 2 at 2.85 Å) and 5 Sr (2 at 3.48, 1 at 3.49 and 2 at 3.59 Å)", "Al2": "1 Cu at 2.49 Å, 2 Au at 2.61 Å, 3 Al (2 at 2.85 and 1 at 2.89 Å) and 5 Sr (2 at 3.42, 1 at 3.50 and 2 at 3.67 Å)"}, "lowest_mixture_of_other_formulas": [{"formula": "SrCu2Al3", "space_group": "Cmcm", "share_of_atoms": 0.375, "formation_energy_eV_per_atom": -0.341, "structure_is_from": "OQMD"}, {"formula": "SrAuAl", "space_group": "P2_13", "share_of_atoms": 0.281, "formation_energy_eV_per_atom": -0.682, "structure_is_from": "Alexandria"}, {"formula": "SrAl2", "space_group": "Imma", "share_of_atoms": 0.188, "formation_energy_eV_per_atom": -0.3, "structure_is_from": "the Materials Project"}, {"formula": "SrAuAl3", "space_group": "I4mm", "share_of_atoms": 0.156, "formation_energy_eV_per_atom": -0.539, "structure_is_by_analogy": true}], "energy_above_that_mixture_meV_per_atom": 16}, "notes_on_the_results": {"notes": ["No moments survive from a start with parallel spins."]}, "run_times": {"relaxation_and_ground_state": ["The learned potential PET-MAD, first guess at the structure, which DFT may not use (8 atoms): 13 s on 4 vCPUs (Intel Xeon).", "Our DFT code, r²SCAN single point, 4 runs (8 atoms): from 8 s (192 k-points, light settings) to 18 s (192 k-points, spin-polarised, light settings) on 4 vCPUs (AMD EPYC), summing to 55 s.", "Our DFT code, r²SCAN relaxation, 2 runs (8 atoms, 5 steps): 9 s (240 k-points) and 15 s (540 k-points) on 16 vCPUs (AMD EPYC).", "Our DFT code, r²SCAN single point with band energies (8 atoms, 240 k-points, bands at 204 k-points): 13 s on 16 vCPUs (AMD EPYC).", "Our DFT code, r²SCAN single point with density of states (8 atoms, 108 k-points, 864-point k-mesh for the density of states): 21 s on 4 vCPUs (AMD EPYC).", "Our DFT code, r²SCAN+SOC single point with density of states (8 atoms, 108 k-points, 864-point k-mesh for the density of states): 31 s on 16 vCPUs (AMD EPYC).", "Together these used 24 vCPU-minutes."]}}